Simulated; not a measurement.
{"material": "amorphous Si₉₃N₇ at 2.479 g/cm³", "nominal_atomic_percent": {"N": 7.0, "Si": 93.0}, "how_its_cells_were_made": "Learned potentials (NEPs) cooled 6 melts of about 101 atoms (starting temperature 2000 to 2200 K) at 3.5 to 60 K/ps, at the stated density. Of several coolings of each, the amorphous one of lowest energy was annealed by the learned potential PET-MAD. The amorphous ones were 6 from NEP89. VASP, in r²SCAN+rVV10 without spin, then relaxed each glass's atoms at 0 K. Springs hindered gas molecules from forming while it was hot. The density is an input. So fast a quench leaves far more dangling bonds than a real film has, and the composition may really crystallise or unmix.", "cell": "Number 4 of 6. One cell's values scatter about the glass's.", "atoms_in_the_cell": {"N": 6, "Si": 92}, "structure": {"method": "A learned potential's quench, last relaxed in r²SCAN+rVV10 by our DFT code.", "cubic_cell_side_angstrom": 12.135, "positions_angstrom": {"N": [[6.54, 1.64, 2.36], [11.91, 9.91, 1.82], [1.46, 10.48, 4.07], [7.59, 7.59, 7.47], [1.31, 4.16, 11.22], [8.85, 5.44, 10.31]], "Si": [[12.1, 9.37, 7.06], [1.95, 8.22, 7.4], [6.4, 7.51, 3.91], [9.06, 0.67, 12.09], [0.63, 2.84, 3.6], [2.21, 12.09, 1.53], [3.76, 3.03, 1.04], [6.43, 5.18, 2.56], [8.52, 11.18, 3.72], [3.13, 1.29, 9.96], [3.82, 5.79, 10.02], [11.65, 11.49, 7.84], [2.55, 3.44, 4.69], [8.52, 9.63, 1.99], [8.41, 1.56, 7.52], [8.77, 4.24, 11.55], [0.33, 3.01, 8.01], [8.36, 10.47, 9.41], [5.47, 3.0, 2.81], [10.87, 9.05, 5.09], [4.54, 6.53, 4.92], [7.66, 2.09, 5.36], [10.89, 8.05, 8.54], [4.99, 11.09, 4.09], [2.95, 9.39, 9.24], [2.69, 11.75, 3.82], [3.09, 8.59, 1.87], [8.36, 7.38, 2.63], [1.92, 4.29, 6.79], [11.96, 4.48, 2.21], [8.6, 7.08, 10.85], [9.45, 5.5, 5.6], [7.22, 8.58, 6.04], [6.55, 9.75, 0.77], [10.34, 1.37, 1.72], [1.8, 5.85, 11.15], [0.61, 1.08, 6.78], [5.6, 11.63, 11.89], [9.92, 10.86, 11.14], [1.41, 3.61, 0.75], [10.08, 2.85, 8.52], [1.35, 10.0, 1.04], [6.79, 0.55, 3.74], [9.2, 4.99, 8.67], [3.63, 8.48, 5.83], [5.36, 9.97, 6.13], [9.3, 11.53, 7.55], [0.05, 7.47, 10.58], [5.51, 5.06, 6.43], [2.59, 1.21, 5.53], [0.01, 1.37, 11.15], [6.47, 7.77, 11.68], [6.89, 1.26, 0.67], [10.13, 7.08, 4.06], [5.31, 6.17, 0.82], [10.05, 2.37, 10.84], [4.65, 2.46, 8.63], [8.51, 5.24, 1.52], [6.82, 1.86, 9.25], [4.6, 7.99, 10.24], [2.78, 11.6, 8.43], [11.29, 1.82, 5.08], [5.55, 3.02, 5.23], [2.21, 8.9, 4.08], [5.04, 11.51, 7.8], [11.69, 6.71, 2.39], [5.27, 9.24, 2.64], [8.55, 8.25, 8.82], [8.89, 10.12, 5.72], [10.87, 6.05, 7.39], [11.92, 10.43, 3.51], [3.6, 9.58, 11.73], [4.91, 4.36, 11.58], [2.99, 6.36, 1.22], [3.73, 0.87, 0.06], [11.98, 11.39, 10.15], [7.66, 5.86, 7.09], [1.1, 6.87, 4.17], [9.85, 3.56, 2.42], [2.95, 5.52, 3.52], [1.16, 9.54, 10.88], [4.62, 1.34, 6.61], [0.9, 6.29, 6.52], [0.52, 1.53, 1.35], [3.9, 4.58, 8.05], [6.8, 3.04, 11.28], [6.41, 11.72, 9.69], [10.49, 9.53, 0.84], [9.53, 3.33, 4.72], [10.54, 0.15, 3.64], [10.58, 7.35, 0.18], [1.36, 2.82, 10.07]]}}, "density": {"method": "It's an input.", "g_per_cm3": 2.48}, "pressure": {"method": "The static pressure at that density, in r²SCAN+rVV10 by our DFT code.", "known_error": "It was within 1.5 GPa of VASP's in 19 films. It depends on the quench, and isn't a prediction of a deposited film's stress.", "gpa": 2.4}, "thermal_conductivity": {"method": "Calculated by the harmonic theory of Allen and Feldman, in r²SCAN+rVV10 without spin, by our plane-wave PAW DFT code. That relaxed the cell's atoms again at its volume, to 0.003 eV/Å, and found its force constants by perturbation theory, at 500 eV and the k-point (¼, ¼, ¼). They were interpolated to 4×4×4 wavevectors. The long-ranged forces of the Born charges are left out in this cell, where the filled and empty levels at that k-point, which may be a defect's, lie within 0.5 eV, and the levels there are smeared by 0.05 eV. A mode's diffusivity sums its couplings to the others by the heat flux, and we gave that sum's delta function a Gaussian's standard deviation of 1.2 meV, which is four spacings of the lower half of the modes. The modes have Bose–Einstein statistics, and the structure is frozen at every temperature. Anharmonicity, the long free paths of sound waves, any electrons' heat and a film's interfaces are left out.", "known_error": "It failed its check, and can read far too low. For 17 films of silicon nitride, silicon and carbon at room temperature, it gave a median 0.7 of the measured value, and 0.4 to 1.0 for eight in ten. It told them apart no better than one constant does. Hydrogenated silicon came out at a third of the measured value, and a bulk diamond-like carbon at under a tenth. Three carbon films read 0.8 to 1.5 at room temperature, and 0.4 to 0.9 at 100 K.", "cautions": ["Some of these results are doubtful; see the notes after them."], "at_300_k_w_per_m_k": 0.785, "along_x_y_and_z_at_300_k_w_per_m_k": [0.756, 0.789, 0.81], "by_temperature_w_per_m_k": {"100 K": 0.462, "150 K": 0.614, "200 K": 0.701, "250 K": 0.753, "300 K": 0.785, "400 K": 0.821, "500 K": 0.839, "600 K": 0.849}, "notes_on_the_results": {"cautions": ["In this cell, halving or doubling the Gaussian changes the value at 100 K by 15%."]}}, "run_times": ["r²SCAN+rVV10 relaxation, perturbation theory and Allen–Feldman sums in our DFT code (98 atoms): 587 s on 16 vCPUs (AMD EPYC)."]}